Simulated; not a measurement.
{"formula": "Cr2FeRh9", "space_group": "P4/mmm", "property": "magnetic ground state among collinear orders", "method": {"name": "r²SCAN", "program": "dft", "known_error": "On metals of V to Ni other than oxides and halides in our tests, it told rightly whether a magnet has a net moment or is an antiferromagnet in 82 of 96, made strong magnets' net moments 14% too large on average, and gave moments to 13 of 22 that have no magnetic order. Its competing phases and elements may have used any of our builds. Put on one zero, their energies agreed within 0.13 meV per atom in nine of ten, but about one magnetic run in fifty ended in another state."}, "notes": ["The moments are spins alone, and a site's is that within a sphere whose radius is about 0.4 of its atom's shortest bond.", "A label such as Rh1 counts that element's sites, in the structure's order.", "Moments that are too large can reverse the polarisation's sign, as they do in iron.", "r²SCAN puts the magnetic metals Cr, Fe and Co too low in energy beside many of their compounds, so one that has been made can seem unstable, most of all where that element is among its competing phases.", "In our tests r²SCAN made most magnetic metals' net moments too large, a few by over half. A weak moment can be several times too large, and even a large one may not be real."], "caution": "Some of these results are doubtful; see the notes after them.", "values": {"magnetic_order": "ferrimagnetic", "kind_of_order_is_decided_in_this_method": true, "net_moment_μB_per_formula_unit": 0.17, "magnetisation_T": 0.012, "site_moments_μB": {"Cr": -2.76, "Fe": 3.31, "Rh1": 0.35, "Rh2": 0.34, "Rh3": 0.29, "Rh4": 0.33}, "spin_polarisation_at_fermi_level_percent": -30, "list_of_orders": [{"order": "the ground state's order (spins opposed in all of the Cr–Fe pairs at 3.75 Å, none of the Cr–Cr pairs at 3.78 Å and none at 3.82 Å)", "energy_meV_per_magnetic_atom": -68}, {"order": "spins opposed in none of the Cr–Fe pairs at 3.75 Å, all of the Cr–Cr pairs at 3.78 Å and all at 3.82 Å", "energy_meV_per_magnetic_atom": -36}, {"order": "spins opposed in all of the Cr–Fe pairs at 3.75 Å, none of the Cr–Cr pairs at 3.78 Å and all at 3.82 Å", "energy_meV_per_magnetic_atom": -23}, {"order": "parallel spins", "energy_meV_per_magnetic_atom": 0}]}, "structure": {"cell": {"a": 3.782, "c": 11.356}, "sites": [["Cr", "2g", 0, 0, 0.3339], ["Fe", "1a", 0, 0, 0], ["Rh", "1c", 0.5, 0.5, 0], ["Rh", "2e", 0, 0.5, 0.5], ["Rh", "2h", 0.5, 0.5, 0.3331], ["Rh", "4i", 0, 0.5, 0.1663]], "relaxed_in": "r²SCAN", "starting_structure": "a calculated one from the Alexandria database"}, "ground_state": {"method": "r²SCAN", "program": "dft", "energy_above_hull_meV_per_atom": 8}, "notes_on_the_results": {"notes": ["By their coarse meshes of k-points, the list's energies can be several meV off.", "The polarisation is averaged over about 0.1 eV, and is negative since it favours the minority spin.", "Spins are opposed in all of the Cr–Fe pairs at 3.79 Å and in none of the Cr–Cr pairs at 5.35 Å.", "This is the lowest state found from 15 collinear starts. The list's distances and energies, per Cr or Fe atom, are from rougher runs with fewer k-points, on the structure relaxed from parallel spins. With the two compared states relaxed and with the full k-points, this state lies 73 meV per Cr or Fe atom below parallel spins. The list leaves out further states, from −4.8 up."]}}